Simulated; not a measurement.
{"formula": "TcO3Cl", "space_group": "P2_1/c", "property": "refractive index and optical absorption", "method": {"name": "r²SCAN+rVV10 by independent particles, moved to HSE06's gap, without excitons, local fields, phonons or spin–orbit coupling", "program": "dft", "known_error": "In our tests on three crystals of molecules or rare-gas atoms the refractive index was 6 to 9% too high, partly because their relaxed cells are denser than the measured ones."}, "notes": ["The onsets rest on HSE06's gap, which is too narrow in such crystals, and leave out excitons, which lower a real edge and so take back much of that error, or reverse it. In our two tests, that gap lay 0.3 and 0.4 eV above the measured edge of absorption.", "Coordinates of k are in the reciprocal axes of the conventional cell.", "The remaining notes are on the crystal's structure and ground state.", "In a crystal of molecules, the gap in r²SCAN+rVV10 was typically 35 to 45% narrower than by G₀W₀ in our tests."], "structure": {"cell": {"a": 5.552, "b": 8.701, "c": 8.847, "beta": 123.05}, "sites": [["Tc", "4e", 0.0781, 0.2229, 0.274], ["O", "4e", 0.0782, 0.1598, 0.4538], ["O", "4e", 0.2096, 0.0974, 0.8189], ["O", "4e", 0.2627, 0.7294, 0.4042], ["Cl", "4e", 0.3497, 0.0666, 0.2292]], "relaxed_in": "r²SCAN+rVV10", "starting_structure": "a guess, made by putting other elements into another crystal's structure, and relaxing or resizing it with learned potentials"}, "values": {"refractive_index_at_long_wavelengths": 2.09, "electronic_permittivity": 4.37, "refractive_index_at_589_nm": 2.18, "refractive_index_at_589_nm_by_polarisation": {"at 14° from a": 2.15, "along b": 2.18, "at 48° from c": 2.19}, "birefringence_at_long_wavelengths": 0.039, "birefringence_at_589_nm": 0.042, "abbe_number": 17, "onset_of_direct_absorption_at_1_per_μm_eV": 4.42, "onset_above_band_gap_eV": 0.06, "onset_of_direct_absorption_at_10_per_μm_eV": 4.49, "direct_absorption_at_589_nm_per_μm": 0, "efficiency_of_an_ideal_solar_cell_0.5_μm_thick_by_direct_absorption_percent": 0.0}, "ground_state": {"method": "r²SCAN+rVV10", "program": "dft", "energy_above_hull_meV_per_atom": 0, "magnetic_order": "none"}, "notes_on_the_results": {"notes": ["Every transition is moved up by 1.00 eV, which makes the least direct gap 4.40 eV, as in HSE06. The band gap in HSE06 is 4.36 eV, and without phonons nothing is absorbed between the two.", "The transition across r²SCAN+rVV10's least direct gap, at a point near k = (0.07, 0, −0.05), is weak: its Kane energy 2|p|²/m is 0.01 eV, as a mean over polarisations. The first transition at that point whose mean Kane energy is 1 eV or more lies 0.13 eV higher. But absorption is strong just above that gap, so the transition across the least direct gap doesn't describe the edge.", "The polarisations' onsets lie close together: their spread, from where one reaches 1 per μm to where all do, is 0.03 eV.", "Up to 11 eV, the mean ε₂, smoothed by 0.1 eV, has peaks of 9.7 at 4.9 eV, 2.2 at 7.0 eV and 7.3 at 7.9 eV."]}, "run_times": {"this_property": ["HSE06 single point with band energies (20 atoms, 20 k-points, bands at 8 k-points): 22 s on 16 vCPUs (AMD EPYC).", "r²SCAN+rVV10 single point with independent-particle optics (20 atoms, 48 k-points, 24-point k-mesh for the optics, 172 bands, k·p interpolation between the k-points): 2.9 min on 4 vCPUs (Intel Xeon).", "r²SCAN+rVV10 single point with independent-particle optics (20 atoms, 48 k-points, 1 k-point for the optics, 55 empty bands): 21 s on 16 vCPUs (Intel Xeon).", "Together these used 23 vCPU-minutes."]}}